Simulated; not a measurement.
{"formula": "Zn5Se4S", "space_group": "P3m1", "property": "refractive index and optical absorption", "method": {"name": "r²SCAN by independent particles, moved to HSE06's gap, without excitons, local fields, phonons or spin–orbit coupling", "program": "dft", "known_error": "In our tests on 54 crystals with direct gaps over 1.2 eV, it missed the refractive index measured below the gap by 3% on average, while Abbe numbers were about a quarter too high, and absorption near the edge was often only half the measured."}, "notes": ["The onsets share the error of HSE06's gap. In our tests on 150 semiconductors to which it gave 1 to 4 eV, HSE06 missed the measured gap by 0.3 eV on average, and was up to about 1 eV too narrow in ionic ones.", "The remaining notes are on the crystal's structure and ground state.", "The gap in r²SCAN is typically 20 to 30% too narrow, by our tests."], "caution": "Some of these results are doubtful; see the notes after them.", "structure": {"cell": {"a": 3.962, "c": 32.532}, "sites": [["Zn", "1a", 0, 0, 0], ["Zn", "1a", 0, 0, 0.1954], ["Zn", "1a", 0, 0, 0.3905], ["Zn", "1a", 0, 0, 0.5936], ["Zn", "1a", 0, 0, 0.7967], ["Zn", "1b", "1/3", "2/3", 0.0934], ["Zn", "1b", "1/3", "2/3", 0.2888], ["Zn", "1b", "1/3", "2/3", 0.4921], ["Zn", "1b", "1/3", "2/3", 0.6952], ["Zn", "1b", "1/3", "2/3", 0.8982], ["Se", "1a", 0, 0, 0.1197], ["Se", "1a", 0, 0, 0.3151], ["Se", "1a", 0, 0, 0.5182], ["Se", "1a", 0, 0, 0.7213], ["Se", "1a", 0, 0, 0.9243], ["Se", "1b", "1/3", "2/3", 0.4166], ["Se", "1b", "1/3", "2/3", 0.6197], ["Se", "1b", "1/3", "2/3", 0.8228], ["S", "1b", "1/3", "2/3", 0.0215], ["S", "1b", "1/3", "2/3", 0.2169]], "relaxed_in": "r²SCAN", "starting_structure": "a calculated one from the Alexandria database"}, "values": {"refractive_index_at_long_wavelengths": 2.42, "electronic_permittivity": 5.84, "refractive_index_at_589_nm": 2.56, "refractive_index_at_589_nm_by_polarisation": {"across c": 2.55, "along c": 2.57}, "birefringence_at_long_wavelengths": 0.02, "birefringence_at_589_nm": 0.02, "abbe_number": null, "onset_of_direct_absorption_at_1_per_μm_eV": 2.57, "onset_above_band_gap_eV": 0.1, "onset_of_direct_absorption_at_10_per_μm_eV": 4.01, "direct_absorption_at_589_nm_per_μm": 0, "efficiency_of_an_ideal_solar_cell_0.5_μm_thick_by_direct_absorption_percent": 10.8}, "ground_state": {"method": "r²SCAN", "program": "dft", "energy_above_hull_meV_per_atom": 12, "magnetic_order": "none"}, "notes_on_the_results": {"notes": ["Every transition is moved up by 0.55 eV, which makes the least direct gap 2.47 eV, as in HSE06. That is also its band gap.", "The transition across r²SCAN's least direct gap, at Γ, is allowed: its Kane energy 2|p|²/m is 5.09 eV, as a mean over polarisations (7.6 across c and 0.00 along c). That is summed over the 2 transitions within about 0.03 eV of the lowest.", "Some polarisation reaches 1 per μm at 2.51 eV, and at 2.71 eV all of them do, a spread of 0.19 eV. By axis, it is first reached at 2.51 eV across c and 2.71 eV along c.", "Up to 9 eV, the mean ε₂, smoothed, has peaks of 11 at 5.8 eV and 11 at 7.5 eV.", "The mean index rises by 0.1559 from 656 to 486 nm, for an Abbe number of 10.0, which doesn't count, since the crystal absorbs at or near those wavelengths.", "Sunlight (AM1.5G) offers 6.5 mA/cm² above the band gap of 2.47 eV, of which a film 500 nm thick on a mirror, with no reflection at its front, absorbs 5.4. With only the radiative loss of a perfect absorber with that gap, a film's efficiency would be 10.8%.", "Spin–orbit coupling, which is left out, narrows the least direct gap by 0.14 eV, and may move the onsets by as much."]}, "run_times": {"this_property": ["HSE06 single point with band energies (20 atoms, 36 k-points, bands at 1 k-point): 86 s on 16 vCPUs (AMD EPYC).", "r²SCAN single point with independent-particle optics, 2 runs (20 atoms, 49 k-points): 30 s (1 k-point for the optics, 34 empty bands) and 23 min (83 empty bands) on 4 vCPUs (AMD EPYC).", "Together these used 2.0 vCPU-hours."]}}